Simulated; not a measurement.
{"formula": "C18H11F", "space_group": "P2_1", "property": "orbital make-up of the electronic states", "method": {"name": "r²SCAN+rVV10, with Löwdin's projections of the states", "program": "our DFT code", "known_error": "In our tests on 61 crystals, our DFT code and VASP agreed within 0.05 eV on a centre and 1 point on a share nine times in ten, but another choice of orbitals often changes a share by 10 to 60% of itself, and typically moves a centre by 0.1 eV, or by 0.3 for an early metal's d and 0.7 for a metal's p."}, "notes": ["Our DFT code projects the states on free atoms' orbitals, made orthogonal by Löwdin's method, and our own script averages over energy, so counts and shares are approximate.", "A shell's centre is the mean energy of the middle 80% of its filled states, over all its element's atoms, and its marks are the means around their 10% and 90% points. Its count includes its share of the bonds, so a formally empty shell has one too.", "Energies are from the valence-band top, and states are counted down to −12 eV. A shell may have gaps between its marks, so its centre is a mean and needn't be a level. Weight in a distant band can pull a mark far out, and the centre too.", "The shares of the highest filled and the lowest empty state are means over any states that are degenerate with them. Those within 0.3 eV can differ, since a flatter band nearby can outweigh that state.", "The rest of the states lies in shells that aren't named, such as most elements' outer s, or in no orbital, as between the atoms."], "caution": "Some of these results are doubtful; see the notes after them.", "structure": {"cell": {"a": 7.322, "b": 5.838, "c": 14.363, "beta": 98.25}, "sites": [["C", "2a", 0.0092, 0, 0.2357], ["C", "2a", 0.0748, 0.4458, 0.8403], ["C", "2a", 0.0967, 0.8952, 0.4032], ["C", "2a", 0.0977, 0.0478, 0.3267], ["C", "2a", 0.1711, 0.3772, 0.928], ["C", "2a", 0.1767, 0.5193, 0.0074], ["C", "2a", 0.189, 0.9989, 0.4839], ["C", "2a", 0.1933, 0.2497, 0.359], ["C", "2a", 0.2121, 0.902, 0.5734], ["C", "2a", 0.2521, 0.2267, 0.4556], ["C", "2a", 0.2652, 0.4493, 0.0946], ["C", "2a", 0.2585, 0.1621, 0.9382], ["C", "2a", 0.2997, 0.9927, 0.6575], ["C", "2a", 0.3495, 0.2362, 0.1015], ["C", "2a", 0.3486, 0.0916, 0.025], ["C", "2a", 0.3517, 0.3883, 0.5131], ["C", "2a", 0.3877, 0.204, 0.673], ["C", "2a", 0.4119, 0.378, 0.6095], ["H", "2a", 0.0327, 0.7281, 0.3994], ["H", "2a", 0.1092, 0.6845, 1], ["H", "2a", 0.1524, 0.7328, 0.5776], ["H", "2a", 0.2164, 0.3973, 0.3168], ["H", "2a", 0.253, 0.0501, 0.8777], ["H", "2a", 0.2681, 0.5573, 0.1562], ["H", "2a", 0.2994, 0.8839, 0.7188], ["H", "2a", 0.3861, 0.5439, 0.4779], ["H", "2a", 0.4171, 0.927, 0.034], ["H", "2a", 0.4458, 0.2399, 0.7455], ["H", "2a", 0.488, 0.5265, 0.6393], ["F", "2a", 0.4366, 0.1662, 0.1856]], "relaxed_in": "r²SCAN+rVV10", "starting_structure": "a measured one from the Crystallography Open Database"}, "values": {"filled_shells": {"C 2p": {"electrons_per_atom": 2.8, "centre_eV": -5.2, "lower_mark_eV": -9.7, "upper_mark_eV": -1.4}, "H 1s": {"electrons_per_atom": 0.7, "centre_eV": -6.33, "lower_mark_eV": -10.2, "upper_mark_eV": -3.7}, "F 2p": {"electrons_per_atom": 5.2, "centre_eV": -6.81, "lower_mark_eV": -9.8, "upper_mark_eV": -4.0}}, "shares_within_0.3_eV_of_the_valence_band_top_percent": {"C 2p": 99, "the rest": 1}, "shares_within_0.3_eV_of_the_conduction_band_bottom_percent": {"C 2p": 97, "F 2p": 1, "the rest": 2}, "shares_of_the_highest_filled_state_percent": {"C 2p": 99, "the rest": 1}, "shares_of_the_lowest_empty_state_percent": {"C 2p": 97, "F 2p": 1, "the rest": 3}}, "ground_state": {"method": "r²SCAN+rVV10", "program": "our DFT code", "energy_above_hull_meV_per_atom": 279, "magnetic_order": "none"}, "notes_on_the_results": {"notes": ["What a shell has below the lowest energy that is counted, as in the 2s bands of N, O and F, is left out, so its count can be short. That limit may run through a band here, so the marks and centres of H 1s may depend on it.", "The remaining notes are on the crystal's structure and ground state.", "Its volume ends 6% smaller than in the measured structure from which it began. The calculation leaves out thermal and zero-point expansion.", "In our tests on crystals of molecules, so narrow a gap in r²SCAN+rVV10 was typically 25 to 40% narrower than HSE06's, which may itself be too narrow."]}, "run_times": {"this_property": ["Our DFT code, r²SCAN+rVV10 single point with density of states (60 atoms, 60 k-points, 320-point k-mesh for the density of states): 2.8 min on 16 vCPUs (AMD EPYC)."]}}